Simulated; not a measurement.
{"formula": "SrPdCr2O8", "space_group": "P-3", "property": "electric field gradients and quadrupole couplings", "method": {"name": "r²SCAN", "program": "dft", "known_error": "In our tests on 74 crystals, none a known magnet or with a U, 83 quadrupole couplings lay typically 10% from the measured ones, but small ones can be far off, and in four salts with nearly degenerate d orbitals Fe's Mössbauer splittings were mostly 1.6 to 3 times too large."}, "notes": ["The gradients are for atoms at rest. Vzz is the tensor's principal value of largest size. A coupling is the size of eQVzz/h, for the isotope's tabulated quadrupole moment Q (Stone, IAEA, INDC(NDS)-0833, 2021). A site's number counts its element's sites in the structure's order.", "The gradients are those of the magnetic state, whose order, uneven filling of the orbitals or slight distortion can give a site a gradient or an asymmetry that the structure's symmetry forbids. Where it makes a site's atoms differ, the largest is given. An NQR line leaves out the hyperfine field of that order, which would split it.", "The remaining notes are on the crystal's structure and ground state.", "r²SCAN can choose the wrong magnetic order, or give one to a crystal that really has none."], "caution": "The crystal's structure or ground state is in some doubt; see the notes after the results.", "values": {"sites": {"Sr": {"Vzz_1e21_V_per_m2": -8.93, "asymmetry": 0.0, "isotope": "87Sr", "quadrupole_coupling_size_MHz": 65.9, "highest_NQR_line_MHz": 11.0}, "Pd": {"Vzz_1e21_V_per_m2": null}, "Cr": {"Vzz_1e21_V_per_m2": 2.22, "asymmetry": 0.0, "isotope": "53Cr", "quadrupole_coupling_size_MHz": 8.05, "highest_NQR_line_MHz": 4.03}, "O1": {"Vzz_1e21_V_per_m2": 2.55, "asymmetry": 0.0, "Vzz_axis": "along c (towards a neighbouring Cr)", "isotope": "17O", "quadrupole_coupling_size_MHz": 1.58, "highest_NQR_line_MHz": 0.473}, "O2": {"Vzz_1e21_V_per_m2": 5.78, "asymmetry": 0.04, "Vzz_axis": "at 19° to its shortest bond (to Cr)", "isotope": "17O", "quadrupole_coupling_size_MHz": 3.58, "highest_NQR_line_MHz": 1.07}}}, "structure": {"cell": {"a": 5.335, "c": 7.07}, "sites": [["Sr", "1a", 0, 0, 0], ["Pd", "1b", 0, 0, 0.5], ["Cr", "2d", "1/3", "2/3", 0.2311], ["O", "2d", "1/3", "2/3", 1.0019], ["O", "6g", 0.0964, 0.3356, 0.3013]], "relaxed_in": "r²SCAN", "starting_structure": "a calculated one from the Alexandria database"}, "ground_state": {"method": "r²SCAN", "program": "dft", "energy_above_hull_meV_per_atom": 65, "magnetic_order": "ferromagnetic", "kind_of_order_is_decided_in_this_method": false}, "notes_on_the_results": {"notes": ["In 10²¹ V/m², Vzz comes out as −0.5 (asymmetry 0.00) at Pd. That isn't given as a value, since it's what is left of large parts that cancel, on which our codes have disagreed.", "By Löwdin's projections, O1's p orbital along the axis of Vzz holds 1.48 electrons, and the two across it 1.59 each on average; O2's p orbital along the axis of Vzz holds 1.50 electrons, and the two across it 1.64 each on average. These counts move charge from anions to cations, so they compare only between sites with like neighbours, and to about 0.03 electron. In our tests an imbalance of under 0.2 electron followed the gradient poorly.", "The remaining notes are on the crystal's structure and ground state.", "The magnetic order is undecided, since the lowest states are too close to rank with confidence.", "The gap depends on the order: in r²SCAN and on the same k-points, another state, with opposed spins and no net moment, has a gap that is 0.05 eV wider.", "Without a U, the gap in r²SCAN of a compound with moments on an open d shell can be several times too narrow."]}, "run_times": {"this_property": ["r²SCAN single point with electric field gradients (12 atoms, 294 k-points, spin-polarised): 15 s on 16 vCPUs (AMD EPYC).", "r²SCAN single point (12 atoms, 294 k-points, spin-polarised): 16 s on 16 vCPUs (AMD EPYC).", "Together these used 8.3 vCPU-minutes."]}}